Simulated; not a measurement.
{"material": "amorphous As₃₁Se₅₈Te₁₁", "nominal_atomic_percent": {"As": 31.0, "Se": 58.0, "Te": 11.0}, "how_its_cells_were_made": "A learned potential (a NEP) cooled 6 melts of about 100 atoms (starting temperature 1200 K) at 0.7 K/ps, under 0.3 GPa, and another, PET-MAD, annealed them. VASP, in r²SCAN+rVV10 without spin, then relaxed each glass's atoms and volume at 0 K. The melts were cooled under a load, which was chosen to bring six trial glasses near their measured densities. So fast a quench leaves more disorder than a real glass has, and the composition may really crystallise or unmix.", "cell": "Number 1 of 6. One cell's values scatter about the glass's.", "atoms_in_the_cell": {"As": 30, "Se": 57, "Te": 11}, "structure": {"method": "A learned potential's quench, last relaxed in r²SCAN+rVV10 by our DFT code.", "cubic_cell_side_angstrom": 14.46, "positions_angstrom": {"As": [[10.12, 1.22, 3.04], [5.15, 0.34, 1.31], [14.28, 2.63, 7.71], [14.28, 6.16, 11.42], [13.62, 3.16, 1.88], [13.87, 7.17, 4.27], [6.56, 10.98, 3.94], [3.52, 10.01, 5.89], [6.31, 7.51, 8.83], [13.99, 9.75, 6.53], [11.87, 2.69, 11.1], [2.98, 3.24, 8.7], [7.1, 7.18, 0.1], [11.11, 10.61, 12.3], [7.01, 0.11, 6.74], [9.06, 5.77, 9.63], [9.88, 10.57, 5.12], [11.8, 4.69, 2.65], [3.43, 13.01, 7.56], [3.24, 5.01, 12.26], [10.77, 7.15, 12.34], [4.18, 8.45, 1.17], [8.05, 3.36, 4.97], [5.03, 12.9, 4.41], [0.32, 0.34, 11.73], [8.8, 12.98, 12.52], [4.73, 3.68, 3.14], [1.86, 1.91, 3.14], [9.83, 1.75, 8.38], [12.12, 8.07, 9.22]], "Se": [[5.14, 0.12, 8.45], [8.7, 10.6, 12.53], [5.27, 7.99, 11.0], [8.62, 8.13, 9.11], [4.0, 5.79, 4.05], [10.52, 4.27, 0.63], [0.27, 3.51, 4.02], [12.63, 9.23, 4.52], [9.13, 8.79, 3.71], [7.66, 6.41, 2.35], [10.1, 11.99, 3.19], [11.77, 10.01, 0.12], [2.13, 12.63, 9.6], [2.93, 10.56, 10.37], [8.55, 2.63, 10.29], [7.09, 0.96, 14.45], [1.35, 8.36, 3.52], [6.41, 9.39, 0.61], [9.82, 2.01, 12.16], [4.77, 6.33, 0.17], [3.27, 9.6, 13.7], [0.35, 11.95, 5.94], [8.29, 5.55, 6.04], [1.35, 6.16, 13.31], [1.87, 3.55, 10.87], [11.74, 0.8, 9.52], [4.62, 12.53, 0.72], [10.0, 13.9, 4.61], [13.63, 6.62, 8.0], [8.83, 5.83, 12.06], [1.74, 1.19, 8.47], [12.28, 10.26, 8.14], [14.16, 12.46, 12.19], [6.75, 5.18, 9.34], [1.5, 4.3, 7.11], [3.01, 3.32, 1.47], [1.92, 0.61, 13.52], [3.35, 12.52, 2.7], [13.09, 6.65, 2.01], [8.47, 13.57, 0.39], [3.71, 2.1, 4.67], [3.12, 8.0, 7.12], [5.27, 9.04, 4.55], [13.64, 8.53, 11.1], [12.48, 5.49, 12.89], [6.55, 14.35, 3.23], [8.92, 13.97, 8.11], [11.22, 13.02, 12.33], [10.35, 2.59, 5.06], [7.06, 2.52, 7.1], [7.74, 11.31, 6.01], [13.72, 1.19, 5.79], [13.19, 1.73, 12.89], [3.59, 6.46, 10.38], [4.88, 11.12, 7.57], [0.22, 11.95, 0.01], [4.95, 12.95, 12.13]], "Te": [[8.15, 4.05, 1.59], [12.59, 0.79, 2.21], [13.46, 13.62, 7.39], [0.77, 9.5, 14.12], [2.13, 6.24, 2.35], [3.98, 0.91, 12.14], [10.19, 8.01, 0.3], [6.83, 13.65, 10.56], [10.33, 6.85, 5.2], [1.56, 8.95, 8.95], [12.07, 4.84, 7.0]]}}, "density": {"method": "The volume that VASP's r²SCAN+rVV10 gave after the learned potential's quench.", "known_error": "It was about 4% under the measured density in 32 chalcogenide glasses and films.", "g_per_cm3": 4.48}, "thermal_conductivity": {"method": "Calculated by the harmonic theory of Allen and Feldman, in r²SCAN+rVV10 without spin, by our plane-wave PAW DFT code. That relaxed the cell's atoms again at its volume, to 0.003 eV/Å, and found its force constants by perturbation theory, at 300 eV and Γ. They were interpolated to 4×4×4 wavevectors, with the long-ranged forces of the Born charges. A mode's diffusivity sums its couplings to the others by the heat flux, and we gave that sum's delta function a Gaussian's standard deviation of 0.35 meV, which is four spacings of the lower half of the modes. The modes have Bose–Einstein statistics, and the structure is frozen at every temperature. Anharmonicity, the long free paths of sound waves, any electrons' heat and a film's interfaces are left out.", "known_error": "It usually reads low, and it failed its check on changes. For about 35 chalcogenide glasses and films at room temperature, it gave a median of about 0.75 of the measured value, and 0.6 to 1.15 for eight in ten. Most bulk selenides read about 0.7, as did Ge₂Sb₂Te₅, the best-measured film, while one laboratory's films and two Te-rich glasses mostly read high. It followed the changes among bulk Ge–Ga–Se glasses, but among like tellurides it did worse than assuming none. Other temperatures are unchecked, and many such glasses soften or crystallise below 600 K.", "cautions": ["Some of these results are doubtful; see the notes after them."], "at_300_k_w_per_m_k": 0.146, "along_x_y_and_z_at_300_k_w_per_m_k": [0.169, 0.154, 0.115], "by_temperature_w_per_m_k": {"100 K": 0.133, "150 K": 0.141, "200 K": 0.144, "250 K": 0.145, "300 K": 0.146, "400 K": 0.147, "500 K": 0.147, "600 K": 0.148}, "notes_on_the_results": {"cautions": ["In this cell, some interpolated modes away from Γ are imaginary, and are left out."]}}, "dielectric_response": {"method": "Perturbation theory in r²SCAN+rVV10 by our DFT code, on one shifted k-point, with the ions' part from the harmonic modes at Γ. One soft mode can dominate that part in a cell.", "known_error": "These weren't checked against measurements, and defect levels in a quenched cell's gap can inflate them. In 99 chalcogenide cells the electronic constant was a median 6% above that of a method in VASP, and the static one 9%.", "electronic_dielectric_constant": 9.24, "static_dielectric_constant": 27.3, "mean_born_charges_e": {"As": 1.69, "Se": -1.02, "Te": 0.68}}, "run_times": ["r²SCAN+rVV10 relaxation, perturbation theory with a field and Allen–Feldman sums in our DFT code (98 atoms): 1,148 s on 16 vCPUs (AMD EPYC)."]}